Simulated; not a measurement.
{"formula": "RbTa3O6(SeO3)2", "space_group": "P-3m1", "property": "refractive index and optical absorption", "method": {"name": "r²SCAN by independent particles, moved to HSE06's gap, without excitons, local fields, phonons or spin–orbit coupling", "program": "dft", "known_error": "In our tests on 54 crystals with direct gaps over 1.2 eV, it missed the refractive index measured below the gap by 3% on average, while Abbe numbers were about a quarter too high, and absorption near the edge was often only half the measured."}, "notes": ["The onsets share the error of HSE06's gap. In our tests on 35 oxides of early transition metals to which it gave over 4 eV, HSE06's gap was always wider than the measured one, mostly an edge of absorption, by 1.0 eV on average.", "The remaining notes are on the crystal's structure and ground state.", "In a wide-gap oxide of Ti, V, Nb, Ta, Mo or W, the gap in r²SCAN is typically 0 to 15% below the measured edge of absorption, by our tests."], "caution": "Some of these results are doubtful; see the notes after them.", "values": {"refractive_index_at_long_wavelengths": 1.95, "electronic_permittivity": 3.8, "refractive_index_at_589_nm": 2.0, "refractive_index_at_589_nm_by_polarisation": {"across c": 2.06, "along c": 1.87}, "birefringence_at_long_wavelengths": 0.174, "birefringence_at_589_nm": 0.196, "abbe_number": 27, "onset_of_direct_absorption_at_1_per_μm_eV": 4.61, "onset_above_band_gap_eV": 0.43, "onset_of_direct_absorption_at_10_per_μm_eV": 4.85, "direct_absorption_at_589_nm_per_μm": 0, "efficiency_of_an_ideal_solar_cell_0.5_μm_thick_by_direct_absorption_percent": 0.0}, "structure": {"cell": {"a": 5.541, "c": 10.299}, "sites": [["Rb", "1a", 0, 0, 0], ["Ta", "1b", 0, 0, 0.5], ["Ta", "2d", "1/3", "2/3", 0.2941], ["Se", "2d", "1/3", "2/3", 0.7594], ["O", "6i", 0.1657, 0.8343, 0.3877], ["O", "6i", 0.4926, 0.5074, 0.8352]], "relaxed_in": "r²SCAN", "starting_structure": "a guess, made by putting other elements into another crystal's structure, and relaxing or resizing it with learned potentials"}, "ground_state": {"method": "r²SCAN", "program": "dft", "energy_above_hull_meV_per_atom": 0, "magnetic_order": "none"}, "notes_on_the_results": {"notes": ["Every transition is moved up by 1.02 eV, which makes the least direct gap 4.18 eV, as in HSE06. That is also its band gap.", "The transition across r²SCAN's least direct gap, at Γ, is forbidden or nearly so: its Kane energy 2|p|²/m is under 0.01 eV. The first transition at that point whose mean Kane energy is 1 eV or more lies 0.66 eV higher.", "Direct absorption that is under 1 per μm, but can still matter in a thick piece, begins at the least direct gap of 4.18 eV.", "Up to 11 eV, the mean ε₂, smoothed by 0.1 eV, has peaks of 3.1 at 5.3 eV and 5.9 at 7.3 eV.", "Spin–orbit coupling, which is left out, narrows the least direct gap by 0.07 eV, and may move the onsets by as much."]}, "run_times": {"this_property": ["HSE06 single point with band energies (18 atoms, 36 k-points, bands at 4 k-points): 39 s on 16 vCPUs (AMD EPYC).", "r²SCAN single point with independent-particle optics (18 atoms, 75 k-points, 149 bands, k·p interpolation between the k-points): 62 s on 4 vCPUs (AMD EPYC).", "r²SCAN single point with independent-particle optics (18 atoms, 75 k-points, 1 k-point for the optics, 45 empty bands): 19 s on 4 vCPUs (Intel Xeon).", "Together these used 16 vCPU-minutes."]}}